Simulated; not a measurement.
{"formula": "Ce2SeBr2", "space_group": "R-3m", "property": "band gap", "method": {"name": "HSE06, without phonons or spin–orbit coupling", "program": "dft", "known_error": "In our tests HSE06 left no gap in two magnets that are measured to have one of about 1 eV or more."}, "notes": ["The calculation keeps the crystal's symmetry, so it could miss a gap that needs orbitals or charges to order, or atoms to pair.", "The remaining notes are on the crystal's structure and ground state.", "r²SCAN leaves the 4f electron of trivalent Ce at the Fermi level, which can make an insulator a metal. A partly filled 4f shell has several states in r²SCAN, and a calculation can end in one that is up to 0.1 eV per atom above the lowest.", "Without a U, r²SCAN+rVV10 can turn an insulating oxide or halide with moments into a metal.", "r²SCAN+rVV10 can give a metal moments that are too large, or that the real one lacks, and can choose the wrong order."], "caution": "The crystal's structure or ground state is in some doubt; see the notes after the results.", "values": {"band_gap_eV": 0.0}, "structure": {"cell": {"a": 4.21, "c": 30.079}, "sites": [["Ce", "6c", 0, 0, 0.3887], ["Se", "3a", 0, 0, 0], ["Br", "6c", 0, 0, 0.2168]], "relaxed_in": "r²SCAN+rVV10", "starting_structure": "a calculated one from the Alexandria database"}, "ground_state": {"method": "r²SCAN+rVV10", "program": "dft", "energy_above_hull_meV_per_atom": 0, "band_gap_eV": 0.0, "magnetic_order": "ferromagnetic", "kind_of_order_is_decided_in_this_method": false}, "notes_on_the_results": {"notes": ["Neither spin has a gap at the Fermi level in HSE06.", "The remaining notes are on the crystal's structure and ground state.", "A distortion to a lower symmetry strains the crystal by up to 0.8%, which is averaged out in the structure that is given."]}, "run_times": {"this_property": ["HSE06 single point with band energies, 2 runs (5 atoms, 120 k-points, bands at 6 k-points, spin-polarised): 7.2 to 26 min each on 16 vCPUs (Intel Xeon).", "PBEsol+U single point, 2 runs (5 atoms, 24 k-points, spin-polarised): 19 s to 2.2 min each on 4 vCPUs (Intel Xeon).", "PBEsol+U search for the lowest filling of the orbitals (5 atoms, 24 k-points, spin-polarised, light settings): 26 s on 4 vCPUs (Intel Xeon).", "Together these used 9.1 vCPU-hours."]}}